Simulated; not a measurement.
{"fragment": "SiH2SiH2", "formula": "Si2H4", "covered_by": "F*, 24 in the cell, or 17.7 a nm²", "face": "Mo₃Si(110)", "about": "Part of a network of reactions for the thermal atomic layer deposition of Mo3Si on itself. The slab was cut from the crystal at rev-vdW-DF2's lattice (a = 4.891 Å), and is 6.7 Å thick, with its lowest 44% of atoms held and Si outermost. In rev-vdW-DF2 it had the lowest surface energy of 15 endings of 5 low-index faces that aren't polar, each in its smallest cell, at chemical potentials midway between those of the film's equilibria with its two neighbouring solids. In rev-vdW-DF2's tests of this slab with Cl, CO and an adatom, a finer k-mesh than the energies' moved an energy of adsorption by up to 0.008 eV (0.5%), a wider cell (where the site was the same) by 0.005 eV (0.3%), and more held layers by 0.05 eV (3.1%), where the percentages are of those energies' mean size.", "method": "Plane-wave PAW DFT in our DFT code. rev-vdW-DF2 made the structures and vibrations, from starts that learned potentials proposed, and r²SCAN+rVV10, optB88-vdW and RPBE are single points on those structures. optB88-vdW is close kin to rev-vdW-DF2, so their agreement shows little. RPBE has no dispersion, so it binds large fragments too weakly, to the slab and to each other. A star marks what is adsorbed. Energies are electronic, with no zero-point energy unless they say so. PET-MAD ran with D3 dispersion. The slab is Mo48Si24, with its lowest 32 atoms held, in a cell of 1.35 nm² by 25 Å, with a dipole correction. Its k-mesh is 2×2 shifted for structures and 3×3 shifted for energies, which are extrapolated from a Gaussian smearing of 0.2 eV. Each energy had a search for lower electronic states. rev-vdW-DF2's also tested for a magnet, and the other methods have spin only where it found one. In a bond or a structure the slab's atoms are marked (s) and the layer's (l), and z is from the slab's highest atom under the layer alone. Atoms count as bonded within 1.22 times the sum of their covalent radii plus 0.1 Å, and hollows of different stacking aren't told apart. Wavenumbers are with the slab held still, so by the reduced mass the stretch of a bond to one of its atoms is too low, by up to about half where that atom is much the lighter. The layer is held still too, so the stretch of a heavy atom's bond to one of its light atoms can be several times too low. The layer's copies are spectators, and whatever the equation names is added to them. Every structure has that same count, which stay whole on the slab but are arranged anew, and its energy is taken against the layer alone, as its own search arranged it, which needn't be the lowest way. What is added can squeeze the spectators into the rest of a small cell, which can cost more than on a wide face at this coverage. Only a metal atom that is added, bare or in a complex, may bond to spectators, and not if one of its ligands is their like. Any other bond to one counts as another species, and so as another step. Whether such a layer would form, or last at a process's temperature, isn't tested here.", "the_layer_alone_in_rev-vdW-DF2": {"copies_by_their_bonds": {"F to 1 Mo and 1 Si": 16, "F to 1 Si": 8}, "it_rebuilds_the_face": "It moves atoms of the slab by up to about 0.9 Å."}, "known_errors": ["Against 9 binding energies of H, O and small molecules on Ru, Rh and Ir, derived from measurements, the mean absolute error was 0.33 eV (29% of the mean size) in rev-vdW-DF2, 0.49 (43%) in r²SCAN+rVV10, 0.33 (29%) in optB88-vdW and 0.29 (25%) in RPBE. In rev-vdW-DF2, all of them were too strong. RPBE's error is mostly that of NH₃ and two alkanes, which it binds too weakly or not at all. In rev-vdW-DF2, 7 differences between them of over 0.2 eV (0.61 on average) were 25% off, and 100% had the right sign. So rev-vdW-DF2 missed our pass mark (0.2 eV and 25%, with differences under 50% off and 85% right in sign). Trends between faces are barely tested. No measured case had a halogen, a precursor or a large ligand, or was on Mo or a compound.", "That check is of clean faces. Among spectators only two values were checked, water's binding among O on Ru and CO's barrier to burning among O on Rh (with 0.44 of a layer, against the measured 0.5), and the mean absolute error was 0.18 eV (20% of the mean size) in rev-vdW-DF2, 0.33 (37%) in r²SCAN+rVV10, 0.18 (21%) in optB88-vdW and 0.27 (30%) in RPBE. These are too few for a pass.", "A lower arrangement may exist. A fragment that is no step's reactant has seldom had such a start.", "Of 161 random states and tops on covered faces, a search twice as long from another seed found one lower by over 0.1 eV for 29 (18%), by 1.12 eV at most, and only a higher one for 25. It found one for 1 of the 2 that had none.", "In 14 random cases with no spin in the narrower cells, VASP's r²SCAN+rVV10 gave the saddles' heights over their two ends within 0.008 eV of this program's on average (1.0% of their mean size), and 0.04 eV at worst."], "search": "The learned potential PET-MAD relaxed 120 starts, and then 64 changes to the lowest. Some were set aside, as one of the slab's atoms left its site (87 starts); a spectator rose out of contact with the slab (14 starts); it broke up (4 starts); it bonded to a spectator (2 starts). Another learned potential relaxed the lowest again. DFT relaxed 5 of the proposed structures.", "reaction": "2 SiH4(g) → SiH2SiH2* + 2 H2(g)", "its_energy_eV": {"covered": {"rev-vdW-DF2": 1.76, "r²SCAN+rVV10": 2.01, "optB88-vdW": 1.71, "RPBE": 2.19, "range": "0.48 eV, 25% of their mean size (0.30 eV without RPBE)", "signs": "agree"}, "clean": {"rev-vdW-DF2": -1.85, "r²SCAN+rVV10": -2.02, "optB88-vdW": -1.5, "RPBE": -1.08}}, "in_rev-vdW-DF2": {"bonded": "it lies clear of the slab", "bonded_on_the_clean_face": "Si to 2 Mo and 2 Si (×2); H to 1 Mo (×2)", "bonds_to_the_slab_Å": "none, and the nearest contact is 3.85 Å", "own_bonds_Å": {"Si1–H2": 1.48, "Si1–H3": 1.48, "Si1–Si4": 2.18, "Si4–H5": 1.48, "Si4–H6": 1.49}, "bader_charge_e": "not given, as its basins were doubtful", "work_function_eV": {"the_layer_alone": 6.38, "with_it": 5.49}, "moment_of_the_cell_μB": 0.3, "wavenumbers_cm-1": "21 24 44 61 69 156 238 345 490 496 533 591 853 913 2185 2191 2220 2231", "to_the_nearest_spectators_Å": ["Si1–F(l) 3.03", "H5–F(l) 3.22", "Si4–F(l) 3.34"], "structure_Å": "Si1 0.00 0.00 3.79; H2 0.40 -1.39 4.12; H3 -1.44 0.32 3.95; Si4 1.49 1.59 3.76; H5 1.10 2.98 3.42; H6 2.93 1.26 3.59; F(l) -1.08 -1.35 1.30; F(l) 0.68 5.38 1.31; F(l) 2.52 1.62 0.59"}, "notes": ["SiH2SiH2* is bound differently on the clean face (Si to 2 Mo and 2 Si (×2); H to 1 Mo (×2)), so the two faces' values are of unlike states."], "notes_on_the_results": {"doubts": ["SiH2SiH2*, with the layer, moves an atom of the slab by about 0.93 Å, so it doesn't simply lie on the face as that was cut."]}, "run_times": ["a search for a fragment's layers with the learned potential PET-MAD (104 atoms): 5,550 s on 16 vCPUs (AMD EPYC).", "anneals by molecular dynamics, and relaxations with a learned potential, and not DFT (96 atoms): 98 s on one shared H100.", "relaxations with a learned potential, and not DFT, 2 runs (96 to 102 atoms): 2 to 3 s each on one shared H100.", "rev-vdW-DF2 relaxation of a slab in our DFT code, 9 runs (96 to 102 atoms): 118 to 508 s each on 16 vCPUs (AMD EPYC, Intel Xeon).", "rev-vdW-DF2 single point on a slab in our DFT code, with a search for lower electronic states, 4 runs (96 to 102 atoms): 72 to 1,924 s each on 16 vCPUs (AMD EPYC, Intel Xeon).", "a search for a fragment's poses with the learned potential PET-MAD (78 atoms): 190 s on 16 vCPUs (AMD EPYC).", "a search for a fragment's poses among spectators with the learned potential PET-MAD (102 atoms): 1,383 s on 16 vCPUs (AMD EPYC).", "a search for spectators' places around a held fragment with the learned potential PET-MAD (102 atoms): 437 s on 16 vCPUs (AMD EPYC).", "r²SCAN+rVV10 single point on a slab in our DFT code, with a search for lower electronic states (96 atoms): 349 s on 16 vCPUs (Intel Xeon).", "optB88-vdW single point on a slab in our DFT code, with a search for lower electronic states (96 atoms): 74 s on 16 vCPUs (Intel Xeon).", "RPBE single point on a slab in our DFT code, with a search for lower electronic states (96 atoms): 52 s on 16 vCPUs (AMD EPYC).", "rev-vdW-DF2 force constants of an adsorbate by finite differences in our DFT code (102 atoms): 815 s on 16 vCPUs (Intel Xeon).", "r²SCAN+rVV10 single point on a slab in our DFT code, with a search for lower electronic states (102 atoms): 655 s on 32 vCPUs (Intel Xeon).", "optB88-vdW single point on a slab in our DFT code, with a search for lower electronic states (102 atoms): 311 s on 32 vCPUs (AMD EPYC).", "RPBE single point on a slab in our DFT code, with a search for lower electronic states (102 atoms): 264 s on 32 vCPUs (AMD EPYC)."]}